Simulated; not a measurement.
{"formula": "Sr2Pd4CuP3", "space_group": "P-4m2", "property": "optical response and colour of a metal", "method": {"name": "r²SCAN", "program": "dft", "known_error": "In our tests on 21 metals, its reflectance near 633 nm missed the measured one by 4 percentage points in the median, but by 19 to 28 in copper, TiN and AuAl₂, and in an earlier test by 38 in VN."}, "notes": ["The spectrum is that of independent particles, without local fields or spin–orbit coupling. The free electrons' damping isn't calculated, but taken as 0.1 eV. The transitions between bands are smeared by 0.1 eV, and their lifetimes, which would smooth peaks and dips, are left out.", "A reflectance is a flat surface's at normal incidence, and the colour is that of its mirror reflection in daylight. They and ε are means over polarisations. The film is free-standing and has that mean ε, and the sunlight is AM1.5G. The sphere is far smaller than the wavelength, and a value for a range is a mean over photon energy. The dip is the lowest clear local minimum from 390 to 750 nm, and its place is only rough.", "The lowest plasmon is taken as the first energy at which ε₁ rises through zero with an ε₂ under 2, or under 5 if that zero is sharp. The strongest peak of energy loss can lie far higher. Over 8 eV ε₁ often grazes zero, so the plasmon can be many eV wide, and another zero could have counted. Its energy hasn't been tested against measurement."], "values": {"unscreened_plasma_energy_of_free_electrons_eV": 4.17, "least_unscreened_plasma_energy_over_polarisations_eV": 3.39, "polarisation_of_plasmon_and_onset": "across c", "lowest_plasmon_eV": 14.07, "interband_onset_eV": null, "reflectance_percent": {"450 nm": 44, "550 nm": 51, "633 nm": 47, "650 nm": 47}, "permittivity_at_633_nm": {"ε1": -1.7, "ε2": 13}, "dip_in_reflectance": {"wavelength_nm": 680, "reflectance_percent": 46}, "interband_ε2": {"0.5 eV": 31, "0.75 eV": 24, "1 eV": 22, "1.25 eV": 15, "1.5 eV": 16, "2 eV": 12, "3 eV": 7.0, "5 eV": 5.8}, "plasmonic_quality_−ε1/ε2_at_633_nm": 0.13, "colour_CIELAB": {"L*": 75, "a*": -2, "b*": 6, "C*": 7}, "sunlight_absorbed_by_an_opaque_piece_percent": 47, "daylight_through_a_10_nm_film_percent": 40, "width_of_hyperbolic_range_eV": 0.0, "absorption_of_a_small_sphere_in_water_um2_per_um3": {"400 to 700 nm": 26, "700 to 1350 nm": 9.4}, "mean_interband_ε2_from_800_to_2500_nm": 20}, "structure": {"cell": {"a": 4.294, "c": 9.749}, "sites": [["Sr", "2g", 0, 0.5, 0.2544], ["Pd", "1a", 0, 0, 0], ["Pd", "1b", 0.5, 0.5, 0], ["Pd", "2g", 0, 0.5, 0.6243], ["Cu", "1c", 0.5, 0.5, 0.5], ["P", "1d", 0, 0, 0.5], ["P", "2g", 0, 0.5, 0.8704]], "relaxed_in": "r²SCAN", "starting_structure": "a calculated one from the Alexandria database"}, "ground_state": {"method": "r²SCAN", "program": "dft", "energy_above_hull_meV_per_atom": 90, "magnetic_order": "none"}, "notes_on_the_results": {"notes": ["The free electrons' plasma energy is 4.17 eV (4.5 across c and 3.4 along c). The plasmon is given for light polarised across c, where the crystal conducts best. That polarisation's ε₁ first rises through zero at 1.72 eV, but with an ε₂ of 9.4 that is too damped to count as a plasmon. The lowest zero that is sharp, or has little loss, is the plasmon at 14.07 eV. By axis, the lowest plasmons are: none under 8 eV (a zero at 1.72 eV is too damped) across c and 3.06 eV along c.", "For light polarised across c, the ε₂ of the transitions between bands is already over 1 at 0.3 eV, the lowest energy that is looked at, so no onset is given. A clear window, in which it stays under 1 just above the plasmon, is looked for only where the plasmon lies under 5 eV.", "At 633 nm, by axis, ε is 2.7 + 10i across c and −10 + 18i along c. Depending on the polarisation, it reflects 38% across c and 66% along c, a contrast of 27 points by the unrounded values.", "Between 0.5 and 5 eV, a small sphere of it in water absorbs with its most prominent peak at 2.80 eV, where its cross-section for each volume is 46 μm² per μm³ and ε is −2.7 + 3.1i for the polarisation that absorbs most. The sphere's plasmon needs ε₁ near −3.5 and a small ε₂.", "From 1.72 eV to 3.05 eV, ε₁ is negative for one polarisation and positive for another, and that is the widest of several such stretches. But to count as hyperbolic it has to be larger in size than ε₂ in both, and no such range is 0.05 eV wide. Within that stretch it comes nearest at 2.97 eV, where ε is 2.9 + 8.9i across c and −0.91 + 2.7i along c."]}, "run_times": {"this_property": ["r²SCAN single point with independent-particle optics (10 atoms, 300 k-points, 75-point k-mesh for the optics, 149 bands, k·p interpolation between the k-points): 3.5 min on 4 vCPUs (Intel Xeon)."]}}